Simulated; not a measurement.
{"formula": "NaSO2", "space_group": "P2/c", "property": "elastic stiffness", "method": {"name": "r²SCAN, from the stresses under strains of about 1% with the atoms relaxed, at 0 K", "program": "dft", "known_error": "In our tests of r²SCAN on semiconductors and insulators without moments, the bulk modulus was typically 6% from the measured one (167 crystals), and the shear modulus 4%, mostly too high (57)."}, "notes": ["The constants are the independent ones, in Voigt's notation, with x along a and y in the plane of a and b.", "The remaining notes are on the crystal's structure and ground state.", "The gap in r²SCAN is typically 20 to 30% too narrow, by our tests."], "structure": {"cell": {"a": 6.414, "b": 6.438, "c": 6.588, "beta": 119.54}, "sites": [["Na", "4g", 0.237, 0.1506, 0.0212], ["S", "4g", 0.3073, 0.3474, 0.5705], ["O", "4g", 0.1801, 0.1895, 0.6428], ["O", "4g", 0.3833, 0.2414, 0.413]], "relaxed_in": "r²SCAN", "starting_structure": "a measured one from the Crystallography Open Database"}, "values": {"bulk_modulus_GPa": null, "shear_modulus_GPa": null, "young_modulus_GPa": null, "poisson_ratio": null, "elastically_stable": false, "elastic_constants_GPa": {"C11": 78.1, "C12": 14.3, "C13": 27.5, "C22": 29.3, "C23": 12.1, "C33": 69.6, "C44": 1.2, "C55": 26.6, "C66": -8.7, "C15": -8.1, "C25": -3.9, "C35": -17.1, "C46": 14.5}, "density_g_per_cm3": 2.44}, "measured": ["Measured: density 2.37 g/cm³."], "ground_state": {"method": "r²SCAN", "program": "dft", "energy_above_hull_meV_per_atom": 185, "magnetic_order": "none"}, "notes_on_the_results": {"notes": ["The crystal is mechanically unstable, and has no moduli: a strain in the proportions ε₄ = −0.7, ε₆ = 1 lowers its energy."]}, "run_times": {"this_property": ["r²SCAN relaxation in a fixed cell for the elastic constants, 9 runs (16 atoms, 96 k-points): from 6 s (1 step) to 29 s (8 steps) on 16 vCPUs, summing to 2.0 min."]}}